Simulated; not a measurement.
{"formula": "PdCu2Zn3", "space_group": "P4/mmm", "property": "relaxed structure and formation energy", "method": {"name": "r²SCAN", "program": "dft", "known_error": "On alloys and other crystals with few anions or none in our tests, it missed measured formation enthalpies by 0.05 eV per atom and volumes by 1.5% on average. Its competing phases and elements may have used any of our builds. Put on one zero, their energies agreed within 0.13 meV per atom in nine of ten, but about one magnetic run in fifty ended in another state."}, "notes": ["A learned potential took the relaxation's first steps, and DFT finished it. No distortion of lower symmetry was looked for, except any that an order of spins or orbitals brings, so the crystal may be unstable against one.", "The hull is built from a list of measured and predicted phases of these elements, in the same method. Most of those were relaxed by a learned potential and then loosely by DFT, which in a few left the potential's cell as it was.", "In our tests the cohesive energies of 22 transition metals missed by 0.4 eV per atom on average, and a compound carries its elements' errors in proportion.", "The states at the Fermi level are averaged over about 0.1 eV.", "A label such as Zn1 counts that element's sites, in the structure's order.", "The formation energy is relative to fcc Pd (ferromagnetic in r²SCAN, unlike the real metal; the moments lower that metal by about 10 meV per Pd atom), fcc Cu and hcp Zn.", "Our list of phases has no other structure of this formula, so none was compared."], "structure": {"cell": {"a": 2.962, "c": 8.865}, "sites": [["Pd", "1a", 0, 0, 0], ["Cu", "2g", 0, 0, 0.3393], ["Zn", "1d", 0.5, 0.5, 0.5], ["Zn", "2h", 0.5, 0.5, 0.178]], "relaxed_in": "r²SCAN", "before_relaxation": {"source": "a calculated one from the Alexandria database", "space_group": "P4/mmm", "cell": {"a": 3.053, "c": 8.724}, "sites": [["Pd", "1a", 0, 0, 0], ["Cu", "2g", 0, 0, 0.3398], ["Zn", "1d", 0.5, 0.5, 0.5], ["Zn", "2h", 0.5, 0.5, 0.1774]]}}, "values": {"formation_energy_eV_per_atom": -0.256, "energy_above_hull_meV_per_atom": 16, "cohesive_energy_eV_per_atom": 2.97, "band_gap_eV": 0.0, "states_at_fermi_level_per_eV_per_atom": 0.29, "unenhanced_sommerfeld_coefficient_mJ_per_K2_per_mol_of_atoms": 0.68, "density_g_per_cm3": 9.17, "volume_Å3_per_atom": 12.97, "magnetic_order": "none", "dimensions_of_bonding": 3, "is_polar": false, "nearest_neighbours_Å": {"Cu–Zn": 2.53, "Pd–Zn": 2.62}, "neighbours": {"Pd": "8 Zn at 2.62 Å, 4 Pd at 2.96 Å and 2 Cu at 3.01 Å", "Cu": "8 Zn (4 at 2.53 and 4 at 2.54 Å), 5 Cu (1 at 2.85 and 4 at 2.96 Å) and 1 Pd at 3.01 Å", "Zn1": "8 Cu at 2.53 Å and 6 Zn (2 at 2.85 and 4 at 2.96 Å)", "Zn2": "4 Cu at 2.54 Å, 4 Pd at 2.62 Å and 5 Zn (1 at 2.85 and 4 at 2.96 Å)"}, "lowest_mixture_of_other_formulas": [{"formula": "Cu5Zn8", "space_group": "I-43m", "share_of_atoms": 0.456, "formation_energy_eV_per_atom": -0.126, "structure_is_from": "the Materials Project"}, {"formula": "PdZn", "space_group": "P4/mmm", "share_of_atoms": 0.333, "formation_energy_eV_per_atom": -0.596, "structure_is_from": "the Materials Project"}, {"formula": "Cu3Zn", "space_group": "Pm-3m", "share_of_atoms": 0.21, "formation_energy_eV_per_atom": -0.076, "structure_is_by_analogy": true}], "energy_above_that_mixture_meV_per_atom": 16}, "notes_on_the_results": {"notes": ["The relaxed crystal is itself among the listed phases, one from Alexandria.", "No lower state came from starting with parallel or opposed spins."]}, "run_times": {"relaxation_and_ground_state": ["The learned potential PET-MAD, first guess at the structure, which DFT may not use (6 atoms): 10 s on 4 vCPUs (Intel Xeon).", "r²SCAN single point, 11 runs: from 5 s (6 atoms, 392 k-points, light settings) to 24 s (12 atoms, 200 k-points, spin-polarised, light settings) on 4 vCPUs (AMD EPYC), summing to 2.2 min.", "r²SCAN relaxation (6 atoms, 486 k-points, 6 steps): 16 s on 4 vCPUs (AMD EPYC).", "r²SCAN single point with band energies (6 atoms, 588 k-points, bands at 256 k-points): 18 s on 4 vCPUs (AMD EPYC).", "Together these used 12 vCPU-minutes."]}}